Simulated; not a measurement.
{"formula": "Tl3TaS4", "space_group": "I-43m", "property": "the paramagnet's gap, local moments and mass enhancement, from its d electrons' repulsion", "method": {"name": "DFT+DMFT, starting from the crystal as relaxed in r²SCAN+rVV10", "program": "w2dynamics 1.1.5; Quantum ESPRESSO 7.5; TRIQS 4.0.2", "settings": {"double_counting": "fixed", "bands": "pbesol", "kelvin": 600, "anion_u": true}, "run_in": "PBEsol+DMFT at 600 K with a fixed double counting", "by_quantity": ["band gap: PBEsol+DMFT at 600 K with a fixed double counting, paramagnetic"], "in_general": "Dynamical mean-field theory solves open d shells' density–density repulsion by quantum Monte Carlo, without magnetic order, spin–orbit coupling or correlations between atoms. It starts from DFT, with a fixed U lowering anions' p levels. U is from linear response (±0.5 eV), and J 70% of the atom's. Gaps are mostly within 1 eV of measurement (Fe₂O₃'s is nearly doubled), γ within about threefold. Some Mott insulators stay metallic. This calculation starts from PBEsol's bands. In our tests its gaps on r²SCAN's and PBEsol's bands differed by up to about 0.8 eV, either way. On r²SCAN's its γ was lower in 9 of 10 metals, typically by 15%, and so further below measurement in 8. On r²SCAN's bands over a third of the high-spin oxides of Mn, Fe and Co didn't settle, and so got no values. On PBEsol's, the fluoride MnF₂'s gap is 2 to 4 eV too narrow. Quantum ESPRESSO gives the bands and U. TRIQS gives the orbitals and lattice sums, and w2dynamics the Monte Carlo, which TRIQS repeats. Our own scripts run the loop, fit the self-energy, and derive gaps, masses and γ.", "caveats": ["A broad band may give none, though it holds many states. The gap is found from a self-energy that is continued from imaginary frequencies, so gaps that differ by under about 0.4 eV may differ only by noise.", "Hund's coupling, the double counting and the use of a U on anions were chosen here to suit measured gaps, masses and heat capacities, perhaps including this crystal's."]}, "structure": {"cell": {"a": 7.652}, "sites": [["Tl", "6b", 0, 0.5, 0.5], ["Ta", "2a", 0, 0, 0], ["S", "8c", 0.1718, 0.1718, 0.1718]], "relaxed_in": "r²SCAN+rVV10", "starting_structure": "a measured one from the Crystallography Open Database"}, "values": {"paramagnet's_state_by_DMFT_(insulator_semimetal_bad_metal_damped_metal_or_Fermi_liquid)": "insulator", "paramagnet's_gap_by_DMFT_in_eV": 2.8, "magnetic_ions'_share_of_the_states_at_the_poorer_edge_of_the_gap_by_DMFT_taken_as_0_if_there_is_no_gap_or_a_wide_band_sets_it_in_%": 0, "mass_enhancement_by_DMFT": null, "electronic_heat_capacity_coefficient_γ_by_DMFT_per_formula_unit_in_mJ/(mol_K²)": null, "paramagnet's_largest_lasting_local_moment_along_one_axis_by_DMFT_in_μB": 0.0, "largest_instantaneous_local_moment_along_one_axis_by_DMFT_in_μB": 1.61}, "notes_on_the_results": {"notes": ["DFT+DMFT of the paramagnet at 600 K, by w2dynamics and TRIQS on Quantum ESPRESSO's PBEsol bands without spin. The p levels are lowered by a fixed U, from linear response in other compounds: 3 eV on S. The d shells have U from linear response and J at 70% of the free atom's: 2.4 and 0.45 eV for Ta. Spin–orbit coupling is left out, though in Ta it can decide the state. The double counting is fixed at the bands' own d counts, which holds the shells near those, in place of the density's feedback.", "The paramagnet is an insulator, with a gap of 2.8 eV, where the bands have a gap of 2.8 eV. In their nearest 0.5 eV, the main bodies of states are 10% Ta d on the filled side and 39% Ta d on the empty one.", "Ta's d shell holds 3.66 electrons with its share of the bonds (3.69 in the bands), and that number fluctuates by ±1.21. Electrons in each orbital: e 0.65 × 2; t₂ 0.79 × 3.", "Ta's moment is 1.61 μB at any instant, as a root mean square along one axis, and 0.00 μB of that lasts rather than being screened. Its d states peak at about −3.1, +1.8 and +2.9 eV from the middle of the gap. Peaks that lie over 1 eV away are rough, and may merge. A broad band may give none, though it holds many states. The gap is found from a self-energy that is continued from imaginary frequencies, so gaps that differ by under about 0.4 eV may differ only by noise."]}, "run_times": {"this_calculation": ["Quantum ESPRESSO, DFPT@PBEsol linear-response Hubbard U with its ground state (8 atoms, 1 perturbed atom, coarse k- and q-meshes): 24 s on 16 vCPUs (AMD EPYC)."]}}